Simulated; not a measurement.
{"formula": "Sr6MgAg5", "space_group": "Immm", "property": "Bader charges", "method": {"name": "r²SCAN, with Bader's analysis of the density", "program": "our DFT code", "known_error": "In our tests on over 100 crystals, our DFT code's and VASP's mean charges of an element differed by 0.01 e in the median, and by about 0.3 e at most, in perchlorates, where our DFT code's match a calculation with all the electrons."}, "notes": ["Sites are numbered by element in the order of the structure's list, and are given only where an element's atoms differ by 0.05 e or more.", "A Bader charge is not an oxidation state: in a salt it's usually smaller, and in an alloy it also counts how the atoms share the space.", "Our own script averages the atoms' charges, and gives any maximum of the density on a bond between two like atoms of a non-metal or metalloid to those atoms.", "Electrons between the atoms, as in an electride, count as an atom's unless the density has a maximum there."], "values": {"mean_charges_e": {"Sr": 1.26, "Mg": -0.59, "Ag": -1.39}, "charges_of_unlike_sites_e": {"Ag1": -1.41, "Ag2": -1.44, "Ag3": -1.33}, "mean_basin_volumes_Å3": {"Sr": 22.2, "Mg": 34.9, "Ag": 40.0}}, "structure": {"cell": {"a": 5.573, "b": 7.918, "c": 16.676}, "sites": [["Sr", "4g", 0, 0.2619, 0], ["Sr", "8l", 0, 0.2446, 0.329], ["Mg", "2b", 0, 0.5, 0.5], ["Ag", "2c", 0.5, 0.5, 0], ["Ag", "4i", 0, 0, 0.155], ["Ag", "4j", 0.5, 0, 0.3327]], "relaxed_in": "r²SCAN", "starting_structure": "a calculated one from the Alexandria database"}, "ground_state": {"method": "r²SCAN", "program": "our DFT code", "energy_above_hull_meV_per_atom": 74, "magnetic_order": "none"}, "run_times": {"this_property": ["Our DFT code, r²SCAN single point with Bader charges (12 atoms, 243 k-points): 11 s on 16 vCPUs (AMD EPYC)."]}}